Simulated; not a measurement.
{"formula": "Fr2KCrF6", "space_group": "Fm-3m", "property": "magnetic ground state among collinear orders", "method": {"name": "r²SCAN+U (U = 1 eV on Cr)", "program": "dft", "known_error": "On oxides and halides with a U in our tests, it told rightly whether a magnet has a net moment or is an antiferromagnet in 158 of 184, missed measured ordered moments by 0.3 μB on average, and gave an order to 10 of 11 that really have none."}, "notes": ["The moments are spins alone, and a site's is that within a sphere whose radius is about 0.4 of its atom's shortest bond.", "The values with spin–orbit coupling rest on a further run, with no atom moved and the spins started along c. All the others leave it out.", "Nearly all the compounds of Fr from which the hull is built are copies of like elements' compounds, so a missing competing phase is likelier than usual.", "In our tests on five chlorides and bromides, the gap in r²SCAN with a U was up to 1.5 eV too narrow. We have tested no fluoride, whose gap may be several eV too narrow."], "caution": "Some of these results are doubtful; see the notes after them.", "values": {"magnetic_order": "ferromagnetic", "kind_of_order_is_decided_in_this_method": false, "net_moment_μB_per_formula_unit": 3.0, "magnetisation_T": 0.19, "site_moments_μB": {"Cr": 2.42}, "with_spin_orbit": {"sizes_of_spin_moments_μB": {"Cr": 2.42}, "net_spin_moment_μB_per_formula_unit": 3.0}, "without_it_on_the_same_k_points": {"sizes_of_spin_moments_μB": {"Cr": 2.42}, "net_spin_moment_μB_per_formula_unit": 3.0}, "list_of_orders": [{"order": "spins opposed in 2/3 of the Cr–Cr pairs at 6.43 Å", "energy_meV_per_magnetic_atom": -0.1}, {"order": "spins opposed in half of the Cr–Cr pairs at 6.43 Å", "energy_meV_per_magnetic_atom": 0.0}, {"order": "parallel spins", "energy_meV_per_magnetic_atom": 0}, {"order": "no moments", "energy_meV_per_magnetic_atom": 3893}]}, "structure": {"cell": {"a": 9.098}, "sites": [["Fr", "8c", 0.25, 0.25, 0.25], ["K", "4a", 0, 0, 0], ["Cr", "4b", 0.5, 0.5, 0.5], ["F", "24e", 0.2881, 0, 0]], "relaxed_in": "r²SCAN+U (U = 1 eV on Cr)", "starting_structure": "a guess, made by putting other elements into another crystal's structure, with its cell estimated from like compounds, by learned potentials and a fit to DFT's volumes"}, "ground_state": {"method": "r²SCAN+U", "program": "dft", "energy_above_hull_meV_per_atom": 0}, "notes_on_the_results": {"notes": ["By their coarse meshes of k-points, the list's energies can be several meV off.", "The lowest orders that were compared lie within 1 meV per magnetic atom of each other, so in this method the crystal would order only below about 10 K, if at all, unless other pairs of spins couple more strongly.", "The magnetic order is undecided, since the lowest states are too close to rank with confidence. One of them has opposed spins and no net moment, and the values are for another.", "No state is clearly lower than this one, of those found from four collinear starts. The list's distances and energies, per Cr, are from rougher runs with fewer k-points, on the structure relaxed from parallel spins. With the full k-points, and relaxed only where that promised a gain, the best other state lies 0.1 meV per Cr lower. That is so slight that parallel spins are shown by convention. In the rougher runs, an opposed order at 0.0 meV per Cr has a gap in r²SCAN+U that is 0.10 eV wider than parallel spins'. In the list, the state at +3893 is a metal."]}}